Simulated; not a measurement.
{"formula": "Tl2H2Se", "space_group": "C2/m", "property": "electric field gradients and quadrupole couplings", "method": {"name": "r²SCAN+rVV10", "program": "dft", "known_error": "In our tests on 74 crystals, 83 quadrupole couplings of various elements lay typically 10% from the measured ones, and within 25% four times in five, though small ones can be far off."}, "notes": ["The gradients are for atoms at rest. Vzz is the tensor's principal value of largest size. A coupling is the size of eQVzz/h, for the isotope's tabulated quadrupole moment Q (Stone, IAEA, INDC(NDS)-0833, 2021).", "Spin–orbit coupling is left out, which can move the gradients at and beside Tl. In our tests it moved some heavy elements' by next to nothing, and Bi's in Bi₂Se₃ by over half.", "We haven't compared a gradient at Tl with measurement, so the known error doesn't cover it.", "Our tests had no ²H.", "The remaining notes are on the crystal's structure and ground state.", "Without spin–orbit coupling, a narrow gap in r²SCAN+rVV10 of a compound of Sb, Te, Hg or Tl can be too wide as well as too narrow.", "With spin–orbit coupling a gap in r²SCAN+rVV10 is usually too narrow, so it needn't be nearer the real one than the gap without."], "values": {"sites": {"Tl": {"Vzz_1e21_V_per_m2": -10.6, "asymmetry": 0.04}, "H": {"Vzz_1e21_V_per_m2": 3.22, "asymmetry": 0.0, "Vzz_axis": "towards a neighbouring H", "isotope": "2H", "quadrupole_coupling_size_MHz": 0.222, "highest_NQR_line_MHz": 0.167}, "Se": {"Vzz_1e21_V_per_m2": -1.42, "asymmetry": 0.4}}}, "structure": {"cell": {"a": 7.239, "b": 4.181, "c": 9.579, "beta": 102.77}, "sites": [["Tl", "4i", 0.2768, 0, 0.8092], ["H", "4i", 0.4714, 0, 0.528], ["Se", "2a", 0, 0, 0]], "relaxed_in": "r²SCAN+rVV10", "starting_structure": "a calculated one from the Alexandria database"}, "ground_state": {"method": "r²SCAN+rVV10", "program": "dft", "energy_above_hull_meV_per_atom": 65, "magnetic_order": "none"}, "run_times": {"this_property": ["r²SCAN+rVV10 single point with electric field gradients (5 atoms, 300 k-points): 15 s on 4 vCPUs (Intel Xeon)."]}}